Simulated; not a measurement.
{"formula": "C16H26N2S2", "space_group": "P-1", "property": "band gap", "method": {"name": "HSE06, without phonons or spin–orbit coupling, but for the values that name the coupling", "program": "dft", "known_error": "In our tests on crystals of molecules or rare-gas atoms, HSE06's gap was 2 to 4.6 eV narrower than our G₀W₀'s and 3.8 narrower than one measured band gap, though 0.3 above one edge of absorption."}, "notes": ["Coordinates of k are in the reciprocal axes of the conventional cell."], "structure": {"cell": {"a": 5.613, "b": 8.469, "c": 8.818, "alpha": 94.13, "beta": 96.01, "gamma": 102.75}, "sites": [["C", "2i", 0.0006, 0.0041, 0.2893], ["C", "2i", 0.0842, 0.4742, 0.7475], ["C", "2i", 0.1559, 0.1431, 0.2162], ["C", "2i", 0.2787, 0.6371, 0.1364], ["C", "2i", 0.2885, 0.4438, 0.3228], ["C", "2i", 0.2867, 0.2821, 0.3309], ["C", "2i", 0.3385, 0.0825, 0.1226], ["C", "2i", 0.4429, 0.5431, 0.4493], ["H", "2i", 0.0531, 0.3784, 0.6514], ["H", "2i", 0.0339, 0.1946, 0.139], ["H", "2i", 0.1007, 0.092, 0.7983], ["H", "2i", 0.1163, 0.9494, 0.3675], ["H", "2i", 0.1315, 0.9532, 0.6453], ["H", "2i", 0.1898, 0.4371, 0.8442], ["H", "2i", 0.192, 0.5863, 0.7125], ["H", "2i", 0.1616, 0.6595, 0.037], ["H", "2i", 0.2427, -0.0158, 0.0357], ["H", "2i", 0.3313, 0.7491, 0.2156], ["H", "2i", 0.4456, 0.6105, 0.0983], ["H", "2i", 0.442, 0.1806, 0.0653], ["H", "2i", 0.4706, 0.0358, 0.1965], ["N", "2i", 0.1448, 0.4973, 0.2036], ["S", "2i", 0.4725, 0.2513, 0.4918]], "relaxed_in": "r²SCAN+rVV10", "starting_structure": "a measured one from the Crystallography Open Database"}, "values": {"band_gap_eV": 4.06, "gap_type": "indirect", "valence_top_at": "zone-boundary point k = (0.5, 0, 0)", "conduction_bottom_at": "zone-boundary point k = (0, 0.5, −0.5)", "least_direct_gap_eV": 4.19, "least_direct_gap_at": "zone-boundary point k = (0.5, 0, 0)", "band_gap_with_spin_orbit_eV": 4.06}, "ground_state": {"method": "r²SCAN+rVV10", "program": "dft", "energy_above_hull_meV_per_atom": 138, "band_gap_eV": 3.3, "magnetic_order": "none"}, "notes_on_the_results": {"notes": ["Spin–orbit coupling doesn't change the gap in r²SCAN on this structure, and so is taken not to change HSE06's.", "The remaining notes are on the crystal's structure and ground state.", "Its volume ends 9% smaller than in the measured structure from which it began. The calculation leaves out thermal and zero-point expansion."]}, "run_times": {"this_property": ["HSE06 single point with band energies (46 atoms, 18 k-points, bands at 6 k-points): 19 s on 16 vCPUs (AMD EPYC).", "r²SCAN single point, 2 runs (46 atoms): 6 s (24 k-points) and 14 s (112 k-points) on 16 vCPUs (AMD EPYC).", "r²SCAN single point with band energies, 2 runs (46 atoms, 24 k-points): 8 s (bands at 29 k-points) and 11 s (bands at 105 k-points) on 16 vCPUs (AMD EPYC).", "r²SCAN+SOC single point with band energies (46 atoms, 24 k-points, with a search for the band edges over many further k-points): 16 s on 16 vCPUs (AMD EPYC).", "Together these used 20 vCPU-minutes.", "Of these, the runs added for a study of the band edges with spin–orbit coupling (methods run: r²SCAN, r²SCAN+SOC) used 15 vCPU-minutes.", "A calculation may also rest on runs that weren't added for it."]}}